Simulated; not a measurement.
{"formula": "GdBiO3", "space_group": "Cm", "property": "dielectric response", "method": {"name": "r²SCAN finite displacements for the vibrations and the Born charges, by forces and Berry phases, and HSE06 perturbation theory for the electronic permittivity, at 0 K, in its magnetic order", "program": "dft", "known_error": "In our tests of this method on magnetic insulators in which HSE06 gave a value, most of them with a U, the electronic permittivity was typically 5% from the measured one (12 crystals, whose mean errors reached 10%), and the static one typically 7% (15, many measured at room temperature, whose mean errors reached 21%)."}, "notes": ["r²SCAN can greatly overstate the polar distortion of a salt of Pb or Bi, and the frequencies and the static permittivity may then be well off.", "The indices and the reflectance, at normal incidence, hold well below the gap and above the vibrations, and the polarisability is by Clausius and Mossotti's relation. A single permittivity is a mean over directions, and the single index and the reflectance follow from the mean electronic permittivity. The principal indices are listed lowest first, and the birefringence is their spread.", "Tensors have x along a and y in the plane of a and b, and a Born tensor is that of the atom at its site's listed position, with a row for each direction of the field. An element's sites are numbered in the structure's order.", "The listed frequencies are harmonic, at Γ and transverse, with each degenerate set given once. Stability away from Γ wasn't calculated.", "The static permittivity is for a cell that keeps its shape, so it leaves out any part from a piezoelectric strain.", "The values leave out spin–orbit coupling.", "The remaining notes are on the crystal's structure and ground state.", "With spin–orbit coupling a gap in r²SCAN is usually too narrow, so it needn't be nearer the real one than the gap without.", "r²SCAN can choose the wrong magnetic order, or give one to a crystal that really has none."], "caution": "Some of these results are doubtful; see the notes after them.", "values": {"static_permittivity": 15.5, "electronic_permittivity": 4.12, "ionic_permittivity": 11.3, "refractive_index": 2.03, "principal_refractive_indices": [1.99, 2.047, 2.047], "birefringence": 0.057, "reflectance_below_the_gap": 0.115, "electronic_polarisability_Å3_per_formula_unit": 10.5, "static_permittivity_tensor": [[11.5, 0, 0.5], [0, 18.1, 0], [0.5, 0, 16.7]], "electronic_permittivity_tensor": [[3.96, 0, 0], [0, 4.19, 0], [0, 0, 4.19]], "born_charges_e": [{"site": "Gd", "mean": 3.94, "tensor": [[3.92, 0.44, 0.06], [0.55, 4.03, -0.32], [0.15, -0.14, 3.88]]}, {"site": "Bi1", "mean": 3.55, "tensor": [[2.57, 0, 0.33], [0, 3.37, 0], [0.2, 0, 4.72]]}, {"site": "Bi2", "mean": 3.11, "tensor": [[3.0, 0, -0.19], [0, 3.73, 0], [-0.26, 0, 2.61]]}, {"site": "O1", "mean": -2.55, "tensor": [[-1.29, 0, 0.03], [0, -2.52, 0], [0.23, 0, -3.84]]}, {"site": "O2", "mean": -2.42, "tensor": [[-2.69, 0, 0.61], [0, -3.13, 0], [0.16, 0, -1.45]]}, {"site": "O3", "mean": -2.41, "tensor": [[-1.73, 0.37, -0.08], [0.63, -2.34, 0.13], [-0.11, 0.11, -3.17]]}, {"site": "O4", "mean": -2.38, "tensor": [[-2.99, 0.38, -0.36], [0.17, -2.41, 0.81], [-0.2, 0.43, -1.72]]}], "infrared_active_frequencies_cm-1": [49, 55, 78, 91, 110, 118, 140, 146, 154, 169, 197, 208, 219, 246, 303, 353, 379, 390, 391, 425, 434, 469, 475, 481, 525, 572, 585], "permittivity_that_each_adds": [0.1, 0.52, 0.91, 1.6, 0.19, 0.04, 0.09, 0.15, 0.05, 1.19, 0.29, 0.02, 0.48, 1.68, 0.53, 1.28, 0.85, 0.3, 0.32, 0.33, 0.07, 0.09, 0.03, 0.04, 0.03, 0.11, 0.03], "other_optical_frequencies_cm-1": [], "highest_polar_longitudinal_frequency_cm-1": 632}, "structure": {"cell": {"a": 8.934, "b": 8.694, "c": 4.452, "beta": 89.48}, "sites": [["Gd", "4b", 0, 0.2441, 0], ["Bi", "2a", 0.1872, 0, 0.5162], ["Bi", "2a", 0.7133, 0, 0.64], ["O", "2a", 0.1074, 0, 0.9812], ["O", "2a", 0.4974, 0, 0.856], ["O", "4b", 0.0345, 0.1859, 0.4924], ["O", "4b", 0.2593, 0.3202, 0.9395]], "relaxed_in": "r²SCAN", "starting_structure": "a calculated one from the Alexandria database"}, "ground_state": {"method": "r²SCAN", "program": "dft", "energy_above_hull_meV_per_atom": 72, "magnetic_order": "antiferromagnetic"}, "notes_on_the_results": {"notes": ["Perturbation theory here doesn't take r²SCAN with spin, so the electronic permittivity is HSE06's, on the same structure. The field's k-mesh was a little too coarse. So HSE06's response is corrected by half of the change that PBEsol shows from that mesh to a converged one, since HSE06's electronic permittivity changed by about that share in our tests. Uncorrected, the mean electronic permittivity is 4.05.", "Of the 11.3 that the ions add to the mean permittivity, 1.68 comes from the vibration at 246 cm⁻¹ (kinetic energy 89% O), 1.60 from that at 91 cm⁻¹ (56% O, 22% Gd and 22% Bi) and 1.28 from that at 353 cm⁻¹ (92% O). The lowest vibration that adds 0.1 or more is at 55 cm⁻¹ (81% Bi and 12% Gd), and adds 0.52. The polar vibrations' mean frequency, weighted by what each adds and taken over inverse squares, is 130 cm⁻¹. That leaves out those under 55 cm⁻¹, which together add only 0.10.", "The lowest optical vibration's kinetic energy is 72% Bi and 20% Gd, and the highest one's 99% O.", "For comparison, the crystal was relaxed again and calculated wholly in PBEsol. Its volume there is 2.3% smaller. That gives a mean electronic permittivity of 4.93 and a static one of 19.9, with the lowest vibration at 41 cm⁻¹. That relaxation, and any run in PBEsol with phonons or Berry phases, count in this record's times, but not in its values.", "The remaining notes are on the crystal's structure and ground state.", "Without spin–orbit coupling, a wide gap in r²SCAN of an oxide of Bi is typically within about 10% of the measured edge of absorption."]}, "run_times": {"this_property": ["r²SCAN finite-difference Γ-point phonons with their ground state (20 atoms, 30 k-points, spin-polarised): 25 min on 16 vCPUs (AMD EPYC).", "r²SCAN single point with Berry-phase polarisation, 35 runs (20 atoms, 48 k-points, spin-polarised): 68 s to 2.7 min each on 16 vCPUs (AMD EPYC), summing to 75 min.", "HSE06 single point (20 atoms, 8 k-points, spin-polarised): 38 s on 16 vCPUs (AMD EPYC).", "HSE06 DFPT permittivity and Born charges with their ground state (20 atoms, 8 k-points, spin-polarised): 25 min on 16 vCPUs (AMD EPYC).", "PBEsol single point (20 atoms, 30 k-points, spin-polarised): 23 s on 4 vCPUs (AMD EPYC).", "PBEsol single point, 2 runs (20 atoms, 108 k-points, spin-polarised): 19 to 20 s each on 16 vCPUs (AMD EPYC).", "PBEsol single point with band energies, 7 runs (20 atoms, 108 k-points, spin-polarised): from 22 s (bands at 15 k-points) to 48 s (bands at 77 k-points) on 16 vCPUs (AMD EPYC), summing to 4.1 min.", "PBEsol DFPT permittivity and Born charges with their ground state, 2 runs (20 atoms, spin-polarised): 71 s (8 k-points) and 3.5 min (30 k-points, 48-point k-mesh for the field's response in a reduced basis) on 16 vCPUs (AMD EPYC).", "PBEsol relaxation (20 atoms, 30 k-points, spin-polarised, 6 steps): 16 s on 16 vCPUs (AMD EPYC).", "PBEsol DFPT Γ-point phonons, permittivity and Born charges with their ground state (20 atoms, 48 k-points, 288-point k-mesh for the field's response in a reduced basis, spin-polarised): 41 min on 16 vCPUs (AMD EPYC).", "Together these used 47 vCPU-hours."]}}